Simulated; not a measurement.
{"formula": "BaCo2In3", "space_group": "Cmcm", "property": "orbital make-up of the electronic states", "method": {"name": "r²SCAN, with Löwdin's projections of the states", "program": "our DFT code", "known_error": "In our tests on 61 crystals, our DFT code and VASP agreed within 0.05 eV on a centre and 1 point on a share nine times in ten, but another choice of orbitals often changes a share by 10 to 60% of itself, and typically moves a centre by 0.1 eV, or by 0.3 for an early metal's d and 0.7 for a metal's p."}, "notes": ["Our DFT code projects the states on free atoms' orbitals, made orthogonal by Löwdin's method, and our own script averages over energy, so counts and shares are approximate.", "A shell's centre is the mean energy of the middle 80% of its filled states, over all its element's atoms, and its marks are the means around their 10% and 90% points. Its count includes its share of the bonds, so a formally empty shell has one too.", "Energies are from the Fermi level, and states are counted down to −12 eV, or −17 for Ba 5p, In 5s and In 5p. A shell may have gaps between its marks, so its centre is a mean and needn't be a level. Weight in a distant band can pull a mark far out, and the centre too.", "Densities of states are of both spins, and are converged to about 5%, except beside narrow peaks and in dips. Those at the Fermi level are averaged over about 0.1 eV, so beside a steep edge they take in its tail.", "The rest of the states lies in shells that aren't named, such as most elements' outer s, or in no orbital, as between the atoms. Most metals' empty p shells aren't projected on, so their neighbours' counts and shares take in part of that weight.", "The empty d shell of Ba is projected on for the shares, and not for the counts.", "The d shell of Ba is wide enough to take in part of the neighbours' states, so its weight at the Fermi level can be too high.", "These states are calculated without spin–orbit coupling, which would split Ba 5p and In 5p.", "The remaining notes are on the crystal's structure and ground state.", "r²SCAN puts the magnetic metals Cr, Fe and Co too low in energy beside many of their compounds, so one that has been made can seem unstable, most of all where that element is among its competing phases.", "r²SCAN can give a metal moments that are too large, or that the real one lacks, and can choose the wrong order."], "structure": {"cell": {"a": 11.282, "b": 8.944, "c": 5.42}, "sites": [["Ba", "4c", 0, 0.1511, 0.25], ["Co", "8e", 0.2941, 0, 0], ["In", "4c", 0, 0.5599, 0.25], ["In", "8g", 0.1964, 0.7781, 0.25]], "relaxed_in": "r²SCAN", "starting_structure": "a guess, made by putting other elements into a known structure and scaling its cell"}, "values": {"filled_shells": {"Ba 5p": {"electrons_per_atom": 5.9, "centre_eV": -14.02, "lower_mark_eV": -14.4, "upper_mark_eV": -13.5}, "Co 3d": {"electrons_per_atom": 7.8, "centre_eV": -2.29, "lower_mark_eV": -3.7, "upper_mark_eV": -0.9}, "In 5s": {"electrons_per_atom": 1.2, "centre_eV": -5.97, "lower_mark_eV": -8.5, "upper_mark_eV": -2.2}, "In 5p": {"electrons_per_atom": 2.6, "centre_eV": -2.86, "lower_mark_eV": -7.3, "upper_mark_eV": -0.7}}, "states_at_the_fermi_level_per_eV_per_atom": 0.57, "mean_states_per_eV_per_atom_in_ranges_from_the_fermi_level": {"−1.5 to 0 eV": 0.87, "−0.3 to 0 eV": 0.43, "0 to 0.3 eV": 0.55, "0 to 1.5 eV": 0.59}, "shares_at_the_fermi_level_percent": {"Co 3d": 44, "In 5p": 32, "Ba 5d": 15, "In 5s": 3, "the rest": 6}, "states_at_the_fermi_level_per_eV_per_atom_of_its_element": {"Ba 5d": 0.53, "Co 3d": 0.76, "In 5s": 0.031, "In 5p": 0.36}}, "ground_state": {"method": "r²SCAN", "program": "our DFT code", "energy_above_hull_meV_per_atom": 233, "magnetic_order": "antiferromagnetic"}, "notes_on_the_results": {"notes": ["Within 1.5 eV of the Fermi level the density of states, per eV and atom and averaged over about 0.1 eV, is highest (1.50) at −1.05 eV. It stays above half of that from −1.88 to −0.83 eV, which reaches beyond those 1.5 eV. Within 1.5 eV of the Fermi level it is lowest (0.36) at +1.40 eV."]}, "run_times": {"this_property": ["Our DFT code, r²SCAN single point with density of states, 2 runs (24 atoms, 112 k-points, 576-point k-mesh for the density of states, spin-polarised): 3.8 to 4.6 min each on 16 vCPUs.", "Of these, the runs added for the analysis of the shells (methods run: r²SCAN) used 61 vCPU-minutes.", "Of these, the runs added for the analysis of the Fermi level (methods run: r²SCAN) used 74 vCPU-minutes.", "A calculation may also rest on runs that weren't added for it."]}}